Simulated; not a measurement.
{"material": "Ag(001) on Cu₂O(111) (cuprite structure)", "family": "metal films on oxides and halides", "design": {"metal": "Ag(001)", "substrate": "Cu2O(111)"}, "interface": "Ag(001) on Cu₂O(111) (cuprite structure)", "metal_structure": "fcc", "model": "A clean film on a clean face, at 0 K. It is strained to a common cell with at least six of its atoms to a layer, and never to a smaller one or a multiple of that, even where the two lattices match, so it usually meets the face at many different sites. The work of adhesion is the work to part them, or twice the metal's surface energy if that is less. The contact angle follows from it by the Young–Dupré equation.", "method": "r²SCAN+rVV10 with PAW at 450 eV, in the DFT code. The learned potential PET-MAD searched for the face's reconstruction and the film's placing, and DFT relaxed the lowest that it found, with the ceramic's lower half held and the film's outer layers rigid. There is no dipole correction. Each material's crystal and surface energy, and an insulator's band edges, were calculated once beforehand, and aren't among this design's timed runs.", "check_against_measurements": {"summary": "The work of adhesion was compared with published wetting, mostly read at second hand (Harding 1970, Ogino 1973, Li 1992, Gladkikh 2015, and others). Nearly all is of liquid drops, whose works were divided by 0.78, the median ratio of the liquids' measured tensions to the calculated surface energies. On 46 pairs, changes were 0.73 J/m² off, against 0.84 for predicting none, but changes of substrate alone were no better than predicting none, and Fe, Co and Ni on silica came out about 1 J/m² too low. So the least change is supported only for a change of metal. A single contact angle, fitted to all pairs, does better, at 0.60. Pairs that reacted in the laboratory were left out, though some are allowed here, such as Ti on MgO. The angle was not scored, and the height and the barrier are unchecked. Three pairs that were found later, on Y₂O₃ and BaTiO₃, were missed by 0.4 to 0.6 J/m², and leave those figures nearly as they are. Only 16 of the listed crystals were compared, so the rest are unchecked, as are films of Sb, Bi and compounds.", "properties": {"work of adhesion": {"bar": "missed, with an error in a change of 0.73 J/m² where at most 0.45 was allowed, and 73% of signs right where 80% were needed", "least_change_taken_as_resolved": "0.8 J/m²"}}, "failed": {"a work of adhesion's change between two substrates": "an error in a change of 0.68 J/m², against a bar of 0.45 and 0.60 for predicting no change"}}, "known_limit": "The work to part is the strained film's, while the metal's surface energy is the unstrained one. The contact angle, the cap on the work of adhesion and any interface energy therefore mix the two, and may be biased where the strain changes the film's area by over 5%, as it does in this cell. The size of that bias wasn't calculated.", "warnings": ["A barrier below about 1 eV may be no barrier at all, since r²SCAN's Fermi level stops near its own conduction edge, which lies up to 0.8 eV below HSE06's."], "work_of_adhesion_J_per_m2": 1.64, "work_to_part_J_per_m2": 1.64, "work_to_part_before_sides_relax_J_per_m2": 1.93, "work_to_part_by_PET_MAD_J_per_m2": 1.31, "given_back_as_sides_relax_J_per_m2": {"film": 0.04, "ceramic": 0.25}, "contact_angle_degrees": 75, "metal_surface_energy_J_per_m2": 1.29, "ceramic_surface_energy_mean_of_both_faces_J_per_m2": 1.05, "first_layer_above_highest_ceramic_atom_angstrom": 1.61, "first_layer_to_nearest_ceramic_atom": {"Ag–O": {"least_angstrom": 2.47, "mean_angstrom": 2.8, "film_atoms": 14, "film_atoms_near_the_least": 10, "near_means_within_angstrom": 0.35}, "Ag–Cu": {"least_angstrom": 2.6, "mean_angstrom": 2.66, "film_atoms": 14, "film_atoms_near_the_least": 14, "near_means_within_angstrom": 0.35}}, "in_the_top_angstrom_of_a_cell_of_the_bare_face": "1 O and 4 Cu", "area_angstrom2": 123.9, "film_principal_strains": [0.0377, 0.027], "angle_as_laid_between_film_shortest_in_plane_bond_and_face_shortest_repeat_degrees": 0.0, "k_mesh": [4, 2, 1], "electron_barrier_with_HSE06_edges_eV": 0.89, "ceramic_HSE06_gap_on_its_mesh_eV": 2.07, "barrier_range_over_the_middle_atoms_eV": 0.63, "barrier_definition": "The bulk's HSE06 conduction edge, lined up on the electrostatic potential at the slab's middle atoms, less the slab's r²SCAN+rVV10 Fermi level. The range is the span of those atoms' line-ups. That span is between single sites of a thin, relaxed slab, and isn't the mean's error. In 173 test designs the innermost atoms alone moved the mean by at most about 0.25 eV.", "bulk_HSE06_and_r2SCAN_edges_seconds_on_16_CPUs": 8, "structure_relaxed_by_PET_MAD": {"cell_angstrom": [[5.981, 0.0, 0.0], [0.0, 20.717, 0.0], [0.0, 0.0, 27.248]], "elements": ["O", "O", "O", "O", "Cu", "Cu", "Cu", "Cu", "Cu", "Cu", "Cu", "Cu", "Cu", "Cu", "Cu", "Cu", "Cu", "Cu", "Cu", "Cu", "O", "O", "O", "O", "O", "O", "O", "O", "Cu", "Cu", "Cu", "Cu", "Cu", "Cu", "Cu", "Cu", "Cu", "Cu", "Cu", "Cu", "Cu", "Cu", "Cu", "Cu", "O", "O", "O", "O", "O", "O", "O", "O", "Cu", "Cu", "Cu", "Cu", "Cu", "Cu", "Cu", "Cu", "Cu", "Cu", "Cu", "Cu", "Cu", "Cu", "Cu", "Cu", "O", "O", "O", "O", "O", "O", "O", "O", "Cu", "Cu", "Cu", "Cu", "Cu", "Cu", "Cu", "Cu", "Cu", "Cu", "Cu", "Cu", "Cu", "Cu", "Cu", "Cu", "O", "O", "O", "O", "Ag", "Ag", "Ag", "Ag", "Ag", "Ag", "Ag", "Ag", "Ag", "Ag", "Ag", "Ag", "Ag", "Ag", "Ag", "Ag", "Ag", "Ag", "Ag", "Ag", "Ag", "Ag", "Ag", "Ag", "Ag", "Ag", "Ag", "Ag", "Ag", "Ag", "Ag", "Ag", "Ag", "Ag", "Ag", "Ag", "Ag", "Ag", "Ag", "Ag", "Ag", "Ag", "Ag", "Ag", "Ag", "Ag", "Ag", "Ag", "Ag", "Ag", "Ag", "Ag", "Ag", "Ag", "Ag", "Ag"], "positions_angstrom": [[0.444, 10.207, 5.5], [3.434, 15.386, 5.5], [0.444, 20.566, 5.5], [3.434, 5.028, 5.5], [1.068, 13.601, 6.388], [4.058, 18.78, 6.388], [1.068, 3.242, 6.388], [4.058, 8.421, 6.388], [1.82, 11.154, 6.198], [4.81, 16.333, 6.198], [1.82, 0.795, 6.198], [4.81, 5.974, 6.198], [3.418, 13.703, 6.139], [0.428, 18.882, 6.139], [3.418, 3.344, 6.139], [0.428, 8.524, 6.139], [4.92, 10.95, 6.181], [1.93, 16.129, 6.181], [4.92, 0.591, 6.181], [1.93, 5.77, 6.181], [3.425, 11.937, 6.677], [0.435, 17.117, 6.677], [3.425, 1.579, 6.677], [0.435, 6.758, 6.677], [5.958, 13.81, 7.92], [2.968, 18.989, 7.92], [5.958, 3.451, 7.92], [2.968, 8.63, 7.92], [3.154, 12.022, 8.526], [0.164, 17.201, 8.526], [3.154, 1.663, 8.526], [0.164, 6.842, 8.526], [1.445, 14.67, 8.654], [4.435, 19.849, 8.654], [1.445, 4.311, 8.654], [4.435, 9.49, 8.654], [0.027, 12.104, 8.591], [3.017, 17.284, 8.591], [0.027, 1.746, 8.591], [3.017, 6.925, 8.591], [4.501, 14.679, 8.583], [1.51, 19.859, 8.583], [4.501, 4.321, 8.583], [1.51, 9.5, 8.583], [0.0, 10.359, 9.154], [2.99, 15.538, 9.154], [0.0, 0.0, 9.154], [2.99, 5.179, 9.154], [2.952, 12.045, 10.36], [-0.04, 17.335, 10.354], [2.954, 1.755, 10.373], [-0.029, 6.942, 10.376], [5.965, 10.422, 10.967], [2.977, 15.524, 10.952], [5.966, -0.041, 10.98], [2.981, 5.201, 10.988], [4.45, 12.955, 10.951], [1.477, 18.17, 11.022], [4.464, 2.62, 11.05], [1.481, 7.803, 11.067], [2.959, 10.318, 11.049], [5.944, 15.575, 10.932], [2.954, 20.722, 11.036], [5.948, 5.19, 11.043], [1.449, 12.957, 10.932], [4.419, 18.178, 10.998], [1.436, 2.627, 11.022], [4.437, 7.814, 11.049], [-0.037, 13.844, 11.565], [2.953, 19.005, 11.757], [-0.036, 3.475, 11.775], [2.96, 8.64, 11.829], [5.936, 10.59, 12.774], [2.945, 15.525, 12.753], [5.933, -0.083, 12.807], [2.953, 5.251, 12.821], [5.918, 13.873, 13.496], [2.932, 18.678, 13.703], [5.936, 3.451, 13.76], [2.959, 9.05, 13.782], [1.48, 11.452, 13.321], [4.505, 16.343, 13.24], [1.491, 0.781, 13.314], [4.486, 6.141, 13.325], [2.945, 13.82, 13.4], [5.934, 18.911, 13.439], [2.945, 3.508, 13.429], [5.929, 8.861, 13.408], [4.419, 11.463, 13.326], [1.392, 16.356, 13.237], [4.397, 0.789, 13.312], [1.42, 6.142, 13.327], [2.944, 12.167, 14.138], [5.935, 17.177, 13.985], [2.942, 1.73, 13.878], [5.942, 7.096, 13.87], [1.536, 16.74, 15.842], [1.363, 13.79, 15.687], [1.447, 10.517, 15.767], [1.538, 7.7, 15.703], [1.423, 4.735, 15.666], [1.337, 1.91, 15.747], [1.474, 19.683, 15.67], [4.338, 16.742, 15.839], [4.51, 13.794, 15.694], [4.438, 10.511, 15.767], [4.348, 7.693, 15.701], [4.452, 4.733, 15.663], [4.535, 1.91, 15.748], [4.399, 19.681, 15.665], [2.939, 18.199, 17.752], [2.937, 15.123, 17.71], [2.94, 12.202, 17.678], [2.943, 9.18, 17.746], [2.94, 6.215, 17.681], [2.939, 3.324, 17.707], [2.938, 0.412, 17.688], [-0.052, 18.18, 17.722], [-0.052, 15.192, 17.717], [-0.05, 12.167, 17.632], [-0.046, 9.173, 17.728], [-0.051, 6.265, 17.682], [-0.052, 3.341, 17.744], [-0.054, 0.356, 17.696], [1.444, 16.636, 19.71], [1.444, 13.676, 19.71], [1.444, 10.716, 19.71], [1.444, 7.757, 19.71], [1.444, 4.797, 19.71], [1.444, 1.838, 19.71], [1.444, 19.595, 19.71], [4.434, 16.636, 19.71], [4.434, 13.676, 19.71], [4.434, 10.716, 19.71], [4.434, 7.757, 19.71], [4.434, 4.797, 19.71], [4.434, 1.838, 19.71], [4.434, 19.595, 19.71], [2.939, 18.116, 21.748], [2.939, 15.156, 21.748], [2.939, 12.196, 21.748], [2.939, 9.237, 21.748], [2.939, 6.277, 21.748], [2.939, 3.318, 21.748], [2.939, 0.358, 21.748], [-0.051, 18.116, 21.748], [-0.051, 15.156, 21.748], [-0.051, 12.196, 21.748], [-0.051, 9.237, 21.748], [-0.051, 6.277, 21.748], [-0.051, 3.318, 21.748], [-0.051, 0.358, 21.748]]}, "structure_relaxed_by_DFT": {"cell_angstrom": [[5.981, 0.0, 0.0], [0.0, 20.717, 0.0], [0.0, 0.0, 27.248]], "elements": ["O", "O", "O", "O", "Cu", "Cu", "Cu", "Cu", "Cu", "Cu", "Cu", "Cu", "Cu", "Cu", "Cu", "Cu", "Cu", "Cu", "Cu", "Cu", "O", "O", "O", "O", "O", "O", "O", "O", "Cu", "Cu", "Cu", "Cu", "Cu", "Cu", "Cu", "Cu", "Cu", "Cu", "Cu", "Cu", "Cu", "Cu", "Cu", "Cu", "O", "O", "O", "O", "O", "O", "O", "O", "Cu", "Cu", "Cu", "Cu", "Cu", "Cu", "Cu", "Cu", "Cu", "Cu", "Cu", "Cu", "Cu", "Cu", "Cu", "Cu", "O", "O", "O", "O", "O", "O", "O", "O", "Cu", "Cu", "Cu", "Cu", "Cu", "Cu", "Cu", "Cu", "Cu", "Cu", "Cu", "Cu", "Cu", "Cu", "Cu", "Cu", "O", "O", "O", "O", "Ag", "Ag", "Ag", "Ag", "Ag", "Ag", "Ag", "Ag", "Ag", "Ag", "Ag", "Ag", "Ag", "Ag", "Ag", "Ag", "Ag", "Ag", "Ag", "Ag", "Ag", "Ag", "Ag", "Ag", "Ag", "Ag", "Ag", "Ag", "Ag", "Ag", "Ag", "Ag", "Ag", "Ag", "Ag", "Ag", "Ag", "Ag", "Ag", "Ag", "Ag", "Ag", "Ag", "Ag", "Ag", "Ag", "Ag", "Ag", "Ag", "Ag", "Ag", "Ag", "Ag", "Ag", "Ag", "Ag"], "positions_angstrom": [[0.444, 10.207, 5.5], [3.434, 15.386, 5.5], [0.444, 20.566, 5.5], [3.434, 5.028, 5.5], [1.068, 13.601, 6.388], [4.058, 18.78, 6.388], [1.068, 3.242, 6.388], [4.058, 8.421, 6.388], [1.82, 11.154, 6.198], [4.81, 16.333, 6.198], [1.82, 0.795, 6.198], [4.81, 5.974, 6.198], [3.418, 13.703, 6.139], [0.428, 18.882, 6.139], [3.418, 3.344, 6.139], [0.428, 8.524, 6.139], [4.92, 10.95, 6.181], [1.93, 16.129, 6.181], [4.92, 0.591, 6.181], [1.93, 5.77, 6.181], [3.425, 11.937, 6.677], [0.435, 17.117, 6.677], [3.425, 1.579, 6.677], [0.435, 6.758, 6.677], [5.958, 13.81, 7.92], [2.968, 18.989, 7.92], [5.958, 3.451, 7.92], [2.968, 8.63, 7.92], [3.154, 12.022, 8.526], [0.164, 17.201, 8.526], [3.154, 1.663, 8.526], [0.164, 6.842, 8.526], [1.445, 14.67, 8.654], [4.435, 19.849, 8.654], [1.445, 4.311, 8.654], [4.435, 9.49, 8.654], [0.027, 12.104, 8.591], [3.017, 17.284, 8.591], [0.027, 1.746, 8.591], [3.017, 6.925, 8.591], [4.501, 14.679, 8.583], [1.51, 19.859, 8.583], [4.501, 4.321, 8.583], [1.51, 9.5, 8.583], [0.0, 10.359, 9.154], [2.99, 15.538, 9.154], [0.0, 0.0, 9.154], [2.99, 5.179, 9.154], [2.955, 12.044, 10.362], [-0.036, 17.355, 10.355], [2.963, 1.759, 10.374], [-0.026, 6.947, 10.375], [5.966, 10.406, 10.962], [2.975, 15.516, 10.948], [5.968, -0.029, 10.976], [2.98, 5.201, 10.984], [4.456, 12.96, 10.955], [1.485, 18.186, 11.039], [4.475, 2.626, 11.058], [1.483, 7.813, 11.077], [2.962, 10.316, 11.065], [5.947, 15.589, 10.938], [2.96, 20.727, 11.055], [5.956, 5.194, 11.055], [1.452, 12.962, 10.94], [4.419, 18.189, 11.019], [1.444, 2.63, 11.038], [4.44, 7.817, 11.059], [-0.034, 13.855, 11.582], [2.956, 19.013, 11.803], [-0.028, 3.48, 11.802], [2.963, 8.639, 11.857], [5.934, 10.567, 12.764], [2.943, 15.516, 12.743], [5.937, -0.072, 12.798], [2.951, 5.243, 12.813], [5.928, 13.884, 13.518], [2.942, 18.536, 13.748], [5.931, 3.41, 13.794], [2.942, 9.096, 13.81], [1.478, 11.436, 13.289], [4.493, 16.361, 13.212], [1.486, 0.805, 13.296], [4.481, 6.132, 13.308], [2.946, 13.819, 13.399], [5.936, 18.923, 13.42], [2.952, 3.506, 13.429], [5.939, 8.844, 13.408], [4.413, 11.442, 13.289], [1.394, 16.364, 13.21], [4.409, 0.809, 13.296], [1.421, 6.134, 13.309], [2.944, 12.154, 14.087], [5.933, 17.185, 13.944], [2.946, 1.728, 13.86], [5.94, 7.074, 13.844], [1.539, 16.729, 15.803], [1.379, 13.765, 15.68], [1.434, 10.538, 15.738], [1.534, 7.714, 15.681], [1.432, 4.742, 15.636], [1.342, 1.91, 15.732], [1.471, 19.676, 15.632], [4.336, 16.731, 15.801], [4.5, 13.768, 15.682], [4.444, 10.539, 15.739], [4.35, 7.713, 15.678], [4.45, 4.743, 15.636], [4.54, 1.913, 15.734], [4.412, 19.678, 15.631], [2.939, 18.204, 17.684], [2.939, 15.132, 17.668], [2.938, 12.206, 17.619], [2.94, 9.195, 17.685], [2.94, 6.213, 17.629], [2.94, 3.324, 17.66], [2.94, 0.414, 17.629], [-0.052, 18.167, 17.663], [-0.051, 15.194, 17.654], [-0.051, 12.164, 17.596], [-0.051, 9.181, 17.679], [-0.05, 6.276, 17.626], [-0.048, 3.354, 17.688], [-0.051, 0.343, 17.647], [1.444, 16.639, 19.619], [1.444, 13.679, 19.619], [1.444, 10.72, 19.619], [1.444, 7.76, 19.619], [1.444, 4.8, 19.619], [1.444, 1.841, 19.619], [1.444, 19.598, 19.619], [4.434, 16.639, 19.619], [4.434, 13.679, 19.619], [4.434, 10.72, 19.619], [4.434, 7.76, 19.619], [4.434, 4.8, 19.619], [4.434, 1.841, 19.619], [4.434, 19.598, 19.619], [2.939, 18.118, 21.656], [2.939, 15.159, 21.656], [2.939, 12.199, 21.656], [2.939, 9.24, 21.656], [2.939, 6.28, 21.656], [2.939, 3.32, 21.656], [2.939, 0.361, 21.656], [-0.051, 18.118, 21.656], [-0.051, 15.159, 21.656], [-0.051, 12.199, 21.656], [-0.051, 9.24, 21.656], [-0.051, 6.28, 21.656], [-0.051, 3.32, 21.656], [-0.051, 0.361, 21.656]]}, "run_times": ["search of a film's placings with PET-MAD (152 atoms): 156 s on 16 vCPUs (AMD EPYC).", "r²SCAN+rVV10 relaxation of a slab, 5 runs (56 to 152 atoms): 99 to 2,275 s each on 16 vCPUs (AMD EPYC, Intel Xeon).", "r²SCAN+rVV10 levels of a slab (152 atoms): 184 s on 16 vCPUs (AMD EPYC)."]}